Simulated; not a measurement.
{"formula": "Rb2UPuS4", "space_group": "P2/m", "property": "orbital make-up of the electronic states", "method": {"name": "r²SCAN+rVV10, with Löwdin's projections of the states", "program": "our DFT code", "known_error": "In our tests on 61 crystals, our DFT code and VASP agreed within 0.05 eV on a centre and 1 point on a share nine times in ten, but another choice of orbitals often changes a share by 10 to 60% of itself, and typically moves a centre by 0.1 eV, or by 0.3 for an early metal's d and 0.7 for a metal's p."}, "notes": ["Our DFT code projects the states on free atoms' orbitals, made orthogonal by Löwdin's method, and our own script averages over energy, so counts and shares are approximate.", "A shell's centre is the mean energy of the middle 80% of its filled states, over all its element's atoms, and its marks are the means around their 10% and 90% points. Its count includes its share of the bonds, so a formally empty shell has one too.", "Energies are from the Fermi level, and states are counted down to −12 eV, or −17 for Rb 4p, U 6d, Pu 6d and S 3p. A shell may have gaps between its marks, so its centre is a mean and needn't be a level. Weight in a distant band can pull a mark far out, and the centre too.", "In reality the 5f states of U and Pu are much changed by spin–orbit coupling and by correlation, which are left out, so their figures are only a rough guide.", "Densities of states are of both spins, and are converged to about 5%, except beside narrow peaks and in dips. Those at the Fermi level are averaged over about 0.1 eV, so beside a steep edge they take in its tail.", "The empty d shell of Rb isn't projected on, though those of Ca, Sr and Ba are. So the other atoms' figures take in part of that weight, and can read up to about a fifth higher than they would beside one of those three.", "The rest of the states lies in shells that aren't named, such as most elements' outer s, or in no orbital, as between the atoms. Most metals' empty p shells aren't projected on, so their neighbours' counts and shares take in part of that weight.", "The d shells of U and Pu are wide enough to take in part of the neighbours' states, so their weight in the filled states and at the Fermi level can be too high.", "These states are calculated without spin–orbit coupling, which would split Rb 4p.", "The remaining notes are on the crystal's structure and ground state.", "A partly filled 5f shell has several states in r²SCAN, and a calculation can end in one that is up to 0.1 eV per atom above the lowest, with another gap and another ranking of the magnetic orders.", "The ground state's moments on uranium and plutonium are the spins alone, without the orbital moments that spin–orbit coupling brings. The real moments on uranium and plutonium, and their order, may be quite different, or they may vanish.", "r²SCAN puts the filled 5f levels of uranium and plutonium too high and the empty ones too low, which can close a gap, and then makes its magnetic order unreliable.", "r²SCAN+rVV10 can give a metal moments that are too large, or that the real one lacks, and can choose the wrong order."], "caution": "The crystal's structure or ground state is in some doubt; see the notes after the results.", "structure": {"cell": {"a": 7.173, "b": 4.159, "c": 7.988, "beta": 107.37}, "sites": [["Rb", "1a", 0, 0, 0], ["Rb", "1e", 0.5, 0.5, 0], ["U", "1f", 0, 0.5, 0.5], ["Pu", "1g", 0.5, 0, 0.5], ["S", "2m", 0.2319, 0, 0.6982], ["S", "2n", 0.2658, 0.5, 0.3034]], "relaxed_in": "r²SCAN+rVV10", "starting_structure": "a calculated one from the Alexandria database"}, "values": {"filled_shells": {"Rb 4p": {"electrons_per_atom": 6.0, "centre_eV": -12.39, "lower_mark_eV": -13.0, "upper_mark_eV": -12.1}, "U 6d": {"electrons_per_atom": 2.0, "centre_eV": null, "lower_mark_eV": null, "upper_mark_eV": -2.9}, "U 5f": {"electrons_per_atom": 3.1, "centre_eV": -0.63, "lower_mark_eV": -3.0, "upper_mark_eV": -0.2}, "Pu 6d": {"electrons_per_atom": 2.0, "centre_eV": null, "lower_mark_eV": null, "upper_mark_eV": -2.8}, "Pu 5f": {"electrons_per_atom": 5.3, "centre_eV": -1.18, "lower_mark_eV": -2.6, "upper_mark_eV": -0.7}, "S 3p": {"electrons_per_atom": 4.7, "centre_eV": -3.69, "lower_mark_eV": -4.7, "upper_mark_eV": -3.0}}, "shares_at_the_fermi_level_percent": {"Pu 5f": 57, "U 5f": 31, "U 6d": 5, "S 3p": 4, "Pu 6d": 2, "the rest": 2}}, "ground_state": {"method": "r²SCAN+rVV10", "program": "our DFT code", "energy_above_hull_meV_per_atom": 1, "magnetic_order": "ferromagnetic", "kind_of_order_is_decided_in_this_method": false}, "notes_on_the_results": {"notes": ["Part of U 6d lies far down, among the s bands, which pull its lower mark down to −13.5 eV, and can pull its centre too, which comes out at −5.32 eV, so neither is given as a value.", "Part of Pu 6d lies far down, among the s bands, which pull its lower mark down to −13.5 eV, and can pull its centre too, which comes out at −5.66 eV, so neither is given as a value.", "Within 1.5 eV of the Fermi level the density of states, per eV and atom and averaged over about 0.1 eV, is highest (1.09) at −0.80 eV. It stays above half of that from −0.93 to −0.68 eV. Within 1.5 eV of the Fermi level it is lowest (0.14) at the lower end of that range.", "The remaining notes are on the crystal's structure and ground state.", "The magnetic order is undecided, since the lowest states are too close to rank with confidence.", "The magnetic order is in doubt, since the runs that ranked the orders may have filled the orbitals differently."]}, "run_times": {"this_property": ["Our DFT code, r²SCAN+rVV10 single point with density of states (8 atoms, 225 k-points, 1,440-point k-mesh for the density of states, spin-polarised): 9.2 min on 16 vCPUs (Intel Xeon)."]}}